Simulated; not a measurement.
{"formula": "MgZr2Ga9", "space_group": "P4/mmm", "property": "Bader charges", "method": {"name": "r²SCAN, with Bader's analysis of the density", "program": "our DFT code", "known_error": "In our tests on over 100 crystals, our DFT code's and VASP's mean charges of an element differed by 0.01 e in the median, and by about 0.3 e at most, in perchlorates, where our DFT code's match a calculation with all the electrons."}, "notes": ["Sites are numbered by element in the order of the structure's list, and are given only where an element's atoms differ by 0.05 e or more.", "A Bader charge is not an oxidation state: in a salt it's usually smaller, and in an alloy it also counts how the atoms share the space.", "Our own script averages the atoms' charges, and gives any maximum of the density on a bond between two like atoms of a non-metal or metalloid to those atoms.", "Electrons between the atoms, as in an electride, count as an atom's unless the density has a maximum there."], "values": {"mean_charges_e": {"Mg": 1.61, "Zr": 1.3, "Ga": -0.47}, "charges_of_unlike_sites_e": {"Ga1": -0.54, "Ga2": -0.46, "Ga3": -0.47, "Ga4": -0.45}, "mean_basin_volumes_Å3": {"Mg": 5.9, "Zr": 15.1, "Ga": 19.0}}, "structure": {"cell": {"a": 4.072, "c": 12.475}, "sites": [["Mg", "1a", 0, 0, 0], ["Zr", "2g", 0, 0, 0.3387], ["Ga", "1c", 0.5, 0.5, 0], ["Ga", "2e", 0, 0.5, 0.5], ["Ga", "2h", 0.5, 0.5, 0.333], ["Ga", "4i", 0, 0.5, 0.1649]], "relaxed_in": "r²SCAN", "starting_structure": "a calculated one from the Alexandria database"}, "ground_state": {"method": "r²SCAN", "program": "our DFT code", "energy_above_hull_meV_per_atom": 71, "magnetic_order": "none"}, "run_times": {"this_property": ["Our DFT code, r²SCAN single point with Bader charges (12 atoms, 432 k-points): 26 s on 4 vCPUs (AMD EPYC)."]}}